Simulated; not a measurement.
{"formula": "Pt3In2Ge", "space_group": "Cmcm", "property": "optical response and colour of a metal", "method": {"name": "r²SCAN", "program": "dft", "known_error": "In our tests on 21 metals, its reflectance near 633 nm missed the measured one by 4 percentage points in the median, but by 19 to 28 in copper, TiN and AuAl₂, and in an earlier test by 38 in VN."}, "notes": ["The spectrum is that of independent particles, without local fields or spin–orbit coupling. The free electrons' damping isn't calculated, but taken as 0.1 eV. The transitions between bands are smeared by 0.1 eV, and their lifetimes, which would smooth peaks and dips, are left out.", "The lowest plasmon is taken as the first energy at which ε₁ rises through zero with an ε₂ under 2, or under 5 if that zero is sharp. The strongest peak of energy loss can lie far higher. Over 8 eV ε₁ often grazes zero, so the plasmon can be many eV wide, and another zero could have counted. Its energy hasn't been tested against measurement."], "structure": {"cell": {"a": 11.895, "b": 6.904, "c": 5.531}, "sites": [["Pt", "4a", 0, 0, 0], ["Pt", "8e", 0.3613, 0, 0], ["In", "8g", 0.1803, 0.1588, 0.25], ["Ge", "4c", 0, 0.6932, 0.25]], "relaxed_in": "r²SCAN", "starting_structure": "a guess, made by putting other elements into another crystal's structure, and relaxing or resizing it with learned potentials"}, "values": {"unscreened_plasma_energy_of_free_electrons_eV": 5.55, "least_unscreened_plasma_energy_over_polarisations_eV": 4.67, "polarisation_of_plasmon_and_onset": "along b", "lowest_plasmon_eV": 12.37, "interband_onset_eV": null, "reflectance_percent": {"450 nm": 51, "550 nm": 55, "633 nm": 59, "650 nm": 59}, "permittivity_at_633_nm": {"ε1": -4.9, "ε2": 12}, "interband_ε2": {"0.5 eV": 66, "0.75 eV": 38, "1 eV": 25, "1.25 eV": 24, "1.5 eV": 20, "2 eV": 12, "3 eV": 9.9, "5 eV": 8.6}, "plasmonic_quality_−ε1/ε2_at_633_nm": 0.39, "colour_CIELAB": {"L*": 79, "a*": 1, "b*": 4, "C*": 4}, "sunlight_absorbed_by_an_opaque_piece_percent": 37, "daylight_through_a_10_nm_film_percent": 29, "width_of_hyperbolic_range_eV": 0.21, "absorption_of_a_small_sphere_in_water_um2_per_um3": {"400 to 700 nm": 17, "700 to 1350 nm": 6.2}, "mean_interband_ε2_from_800_to_2500_nm": 31}, "ground_state": {"method": "r²SCAN", "program": "dft", "energy_above_hull_meV_per_atom": 0, "magnetic_order": "none"}, "notes_on_the_results": {"notes": ["A reflectance is a flat surface's at normal incidence, and the colour is that of its mirror reflection in daylight. They and ε are means over polarisations. The film is free-standing, and the sunlight is AM1.5G. The sphere is far smaller than the wavelength, and a value for a range is a mean over photon energy.", "The crystal is so anisotropic that the film is calculated from the whole tensor of ε, and not from its mean. The film's value is the daylight that passes through flat grains which are much wider than the wavelength, averaged over all their orientations, for unpolarised light that falls face on. A single crystal 10 nm thick would pass 25 to 34%, depending on its orientation. A film whose grains are far smaller than its thickness would pass 30%, by Bruggeman's effective medium. We haven't tested either model of the grains against a measured film, and grains of a size between them can give a value outside both.", "The free electrons' plasma energy is 5.55 eV (5.5 along a, 6.4 along b and 4.7 along c). The plasmon is given for light polarised along b, where the crystal conducts best. With the transitions between bands, the lowest plasmon lies at 12.37 eV, where that polarisation's ε₁ rises through zero and ε₂, with the free electrons' part, is 1.7.", "For light polarised along b, the ε₂ of the transitions between bands is already over 1 at 0.3 eV, the lowest energy that is looked at, so no onset is given. A clear window, in which it stays under 1 just above the plasmon, is looked for only where the plasmon lies under 5 eV.", "At 633 nm, by axis, ε is −10 + 17i along a, −15 + 11i along b and 10 + 8.9i along c. Depending on the polarisation, it reflects 65% along a, 75% along b and 36% along c, a contrast of 39 points.", "The absorption of a small sphere of it in water has no strong, clear peak between 0.5 and 5 eV, but rises to 63 μm² per μm³ by 5 eV. The sphere's plasmon needs ε₁ near −3.5 and a small ε₂.", "From 1.81 eV to 2.02 eV the crystal is hyperbolic: ε₁ is negative for one polarisation and positive for another, and in both larger in size than ε₂. The loss matters least at 1.92 eV, where ε is −11 + 18i along a, −16 + 11i along b and 9.5 + 8.1i along c. Its lower end is set by the positive ε₁, and just beyond it ε is 6.9 + 6.9i along c. Its upper end is set by the positive ε₁, and just beyond it ε is 10 + 11i along c."]}, "run_times": {"this_property": ["r²SCAN single point with independent-particle optics (12 atoms, 256 k-points, 64-point k-mesh for the optics, 194 bands, k·p interpolation between the k-points): 2.2 min on 4 vCPUs (AMD EPYC)."]}}